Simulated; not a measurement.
{"formula": "Sb(N3)3", "space_group": "P-1", "property": "band gap", "method": {"name": "HSE06, without phonons or spin–orbit coupling, but for the values that name the coupling", "program": "dft", "known_error": ""}, "notes": ["The change that spin–orbit coupling makes to the gap is from HSE06 made self-consistent with it.", "Coordinates of k are in the reciprocal axes of the conventional cell.", "The remaining notes are on the crystal's structure and ground state.", "r²SCAN makes azides too stable beside N₂. So an azide can seem stable though the real one would release energy by giving off N₂."], "structure": {"cell": {"a": 6.537, "b": 6.851, "c": 6.912, "alpha": 83.31, "beta": 66.86, "gamma": 83.92}, "sites": [["Sb", "2i", 0.1714, 0.4487, 0.187], ["N", "2i", 0.1195, 0.3912, 0.845], ["N", "2i", 0.1309, 0.6526, 0.4235], ["N", "2i", 0.1947, 0.8176, 0.3612], ["N", "2i", 0.2, 0.9128, 0.8061], ["N", "2i", 0.2558, 0.9715, 0.3065], ["N", "2i", 0.269, 0.3383, 0.6846], ["N", "2i", 0.2837, 0.7919, 0.8822], ["N", "2i", 0.3774, 0.6615, 0.959], ["N", "2i", 0.4094, 0.288, 0.5366]], "relaxed_in": "r²SCAN+rVV10", "starting_structure": "a measured one from the Crystallography Open Database"}, "values": {"band_gap_eV": 3.28, "gap_type": "indirect", "valence_top_at": "Γ", "conduction_bottom_at": "zone-boundary point k = (0, 0.5, 0)", "least_direct_gap_eV": 3.33, "least_direct_gap_at": "Γ", "band_gap_with_spin_orbit_eV": 3.23, "least_direct_gap_with_spin_orbit_eV": 3.28}, "ground_state": {"method": "r²SCAN+rVV10", "program": "dft", "energy_above_hull_meV_per_atom": 613, "band_gap_eV": 2.63, "band_gap_with_spin_orbit_eV": 2.58, "magnetic_order": "none"}, "run_times": {"this_property": ["HSE06 single point with band energies, 2 runs (20 atoms): 12 s (18 k-points, bands at 1 k-point) and 16 s (36 k-points, bands at 4 k-points) on 16 vCPUs.", "HSE06+SOC single point with band energies (20 atoms, 18 k-points, bands at 1 k-point): 98 s on 16 vCPUs (Intel Xeon).", "Together these used 34 vCPU-minutes."]}}